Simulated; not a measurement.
{"formula": "NaMn5Cl12", "space_group": "C2/m", "property": "relaxed structure and formation energy", "method": {"name": "r²SCAN+U+rVV10 (U = 1.7 eV on Mn)", "program": "dft", "known_error": "On oxides and halides with a U in our tests, it missed measured formation enthalpies by 0.03 eV per atom and volumes by 2% on average. Its competing phases and elements may have used any of our builds. Put on one zero, their energies agreed within 0.13 meV per atom in nine of ten, but about one magnetic run in fifty ended in another state."}, "notes": ["A learned potential took the relaxation's first steps, and DFT finished it. No distortion of lower symmetry was looked for, except any that an order of spins or orbitals brings, so the crystal may be unstable against one.", "The hull is built from a list of measured and predicted phases of these elements, in the same method. Most of those were relaxed by a learned potential and then loosely by DFT, which in a few left the potential's cell as it was.", "The energies of the metals with a U, and of O₂, F₂ and Cl₂, each have a shift that is fitted to measured formation enthalpies.", "A label such as Mn1 counts that element's sites, in the structure's order.", "The formation energy is relative to bcc Na, Mn's fitted energy and Cl₂'s fitted energy.", "Our list of phases has no other structure of this formula, so none was compared.", "In our tests on five chlorides and bromides, the gap in r²SCAN with a U was up to 1.5 eV too narrow.", "r²SCAN+U+rVV10 can choose the wrong magnetic order, or give one to a crystal that really has none."], "caution": "Some of these results are doubtful; see the notes after them.", "values": {"formation_energy_eV_per_atom": -1.592, "energy_above_hull_meV_per_atom": 10, "band_gap_eV": 0.16, "density_g_per_cm3": 2.91, "volume_Å3_per_atom": 22.95, "magnetic_order": "ferromagnetic", "kind_of_order_is_decided_in_this_method": false, "net_moment_μB_per_formula_unit": 24.0, "dimensions_of_bonding": 2, "is_polar": false, "nearest_neighbours_Å": {"Mn–Cl": 2.42, "Na–Cl": 2.7}, "neighbours": {"Na": "6 Cl (2 at 2.70 and 4 at 2.73 Å) [NaCl₆ octahedron, angles 84 to 96°]", "Mn1 and Mn3": "6 Cl at 2.54 to 2.55 Å [MnCl₆ octahedron, angles 86 to 94°]", "Mn2": "6 Cl (2 at 2.42, 2 at 2.49 and 2 at 2.52 Å) [MnCl₆ octahedron, angles 83 to 95°]", "Cl1 and Cl3": "3 Mn at 2.54 to 2.55 Å", "Cl2 and Cl4": "2 Mn at 2.42 to 2.52 Å and 1 Na at 2.70 to 2.73 Å"}, "shortest_distances_of_other_pairs_Å": {"Mn–Mn": 3.68, "Na–Mn": 3.68}, "lowest_mixture_of_other_formulas": [{"formula": "MnCl2", "space_group": "R-3m", "share_of_atoms": 0.639, "formation_energy_eV_per_atom": -1.635, "structure_is_from": "the Materials Project"}, {"formula": "MnCl3", "space_group": "P-1", "share_of_atoms": 0.222, "formation_energy_eV_per_atom": -1.253, "structure_is_by_analogy": true}, {"formula": "Na6MnCl8", "space_group": "Fm-3m", "share_of_atoms": 0.139, "formation_energy_eV_per_atom": -2.003, "structure_is_from": "the Materials Project"}], "energy_above_that_mixture_meV_per_atom": 10}, "structure": {"cell": {"a": 6.383, "b": 11.152, "c": 11.777, "beta": 80.23}, "sites": [["Na", "2a", 0, 0, 0], ["Mn", "2d", 0, 0.5, 0.5], ["Mn", "4g", 0, 0.3349, 0], ["Mn", "4h", 0, 0.1664, 0.5], ["Cl", "4i", 0.1283, 0, 0.6204], ["Cl", "4i", 0.3224, 0, 0.1223], ["Cl", "8j", 0.1292, 0.3334, 0.6189], ["Cl", "8j", 0.227, 0.1807, 0.8805]], "relaxed_in": "r²SCAN+U+rVV10 (U = 1.7 eV on Mn)", "before_relaxation": {"source": "a calculated one from the Alexandria database", "space_group": "C2/m", "cell": {"a": 6.418, "b": 11.264, "c": 13.074, "beta": 90.81}, "sites": [["Na", "2a", 0, 0, 0], ["Mn", "2d", 0, 0.5, 0.5], ["Mn", "4g", 0, 0.3366, 0], ["Mn", "4h", 0, 0.1667, 0.5], ["Cl", "4i", 0.1702, 0, 0.6053], ["Cl", "4i", 0.3689, 0, 0.109], ["Cl", "8j", 0.1703, 0.3333, 0.6052], ["Cl", "8j", 0.1941, 0.1834, 0.8944]]}}, "notes_on_the_results": {"notes": ["Opposed spins lay about as low or lower in the rougher runs, and that order may not have been relaxed in the structure by which parallel spins then gained, so the kind of order isn't decided.", "Through its 6 Cl, Na shares edges with 6 Mn. Through their 6 Cl, Mn1 and Mn3 each share edges with 6 Mn. Through its 6 Cl, Mn2 shares edges with 3 Na and 3 Mn.", "The strongest bonds, judged by their lengths, form layers, and the shortest contact between those is Cl–Cl at 3.63 Å.", "A distortion to a lower symmetry strains the crystal by up to 1.2% and shifts atoms by up to 0.07 Å, which is averaged out in the structure that is given. Before that averaging, Mn2 has 6 Cl at 2.39 to 2.58 Å.", "Occupations of the d shells' natural orbitals, out of 1 for each spin, with U = 1.7 eV on Mn: Mn1, majority 1.00 × 4, 0.99 and minority 0.10 × 2, 0.02 × 3; Mn2, majority 1.00 × 3, 0.99, 0.83 and minority 0.15, 0.12, 0.04, 0.03 × 2; Mn3, majority 1.00 × 5 and minority 0.10, 0.09, 0.02 × 3.", "The electrons with a U may settle in several states, and this is the lowest that a search found in this cell.", "Whether the band gap is direct is left open, since the calculated cell is nearly 3 copies of a smaller one, whose bands it folds together."]}, "run_times": {"relaxation_and_ground_state": ["The learned potential PET-OMat, first guess at the structure, which DFT may not use (18 atoms): 9 s on 4 vCPUs (AMD EPYC).", "r²SCAN+U+rVV10 single point, 74 runs (spin-polarised): from 14 s (18 atoms, 32 k-points, light settings) to 3.7 min (36 atoms, 16 k-points, light settings) on 4 vCPUs, summing to 54 min.", "r²SCAN+U+rVV10 single point, 17 runs (spin-polarised): from 8 s (18 atoms, 32 k-points, light settings) to 69 s (36 atoms, 36 k-points, light settings) on 16 vCPUs, summing to 7.0 min.", "r²SCAN+U+rVV10 single point, 5 runs (36 atoms, spin-polarised, light settings): from 3 s (16 k-points) to 4 s (36 k-points) on one H100 GPU, summing to 17 s.", "r²SCAN+U+rVV10 search for the lowest filling of the orbitals, 3 runs (spin-polarised, light settings): from 37 s (18 atoms, 12 k-points) to 49 s (36 atoms, 4 k-points) on 4 vCPUs (Intel Xeon 6975P-C), summing to 2.1 min.", "r²SCAN+U+rVV10 relaxation, 16 runs (spin-polarised): from 24 s (18 atoms, 108 k-points, 2 steps) to 5.0 min (36 atoms, 128 k-points, 4 steps) on 16 vCPUs (AMD EPYC), summing to 34 min.", "r²SCAN+U+rVV10 relaxation, 6 runs (spin-polarised): from 4 s (18 atoms, 108 k-points, 2 steps) to 8 s (72 atoms, 64 k-points, 2 steps) on one H100 GPU, summing to 32 s.", "r²SCAN+U+rVV10 single point with band energies, 2 runs (18 atoms, 108 k-points, spin-polarised): 34 s (bands at 90 k-points) and 79 s (bands at 229 k-points) on 16 vCPUs.", "Together these used 15 vCPU-hours and 49 s of an H100."]}}